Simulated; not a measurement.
{"formula": "Ca2NiPtO6", "space_group": "C2/m", "property": "magnetocrystalline anisotropy and orbital moments", "method": {"name": "r²SCAN with spin–orbit coupling, by second variation with a local stand-in for r²SCAN's exchange–correlation kernel in the spins' response", "program": "dft", "known_error": "On 20 ferromagnetic metals in our tests, given their measured structures and orders, it had the measured easy direction for 15 and the anisotropy constant within a factor of two for 10, but another order can reverse its sign."}, "notes": ["These values belong to the calculated collinear order, which may well not be the real one, and another order would have others.", "The finest k-mesh has 2,744 points, with 73 empty bands and a smearing of 0.1 eV.", "An element's sites are numbered as they come in the structure.", "The remaining notes are on the crystal's structure and ground state.", "The magnetic orders were compared without spin–orbit coupling, which is strong on Pt, and can change which is lowest.", "r²SCAN+U can choose the wrong magnetic order, or give one to a crystal that really has none."], "caution": "The crystal's structure or ground state is in some doubt; see the notes after the results.", "structure": {"cell": {"a": 9.423, "b": 5.394, "c": 5.513, "beta": 125.31}, "sites": [["Ca", "4i", 0.2505, 0, 0.7349], ["Ni", "2a", 0, 0, 0], ["Pt", "2d", 0, 0.5, 0.5], ["O", "4i", 0.257, 0, 0.1548], ["O", "8j", 0.059, 0.2506, 0.3142]], "relaxed_in": "r²SCAN+U (U = 2.4 eV on Ni)", "starting_structure": "a calculated one from the Alexandria database"}, "values": {"anisotropy_constant_MJ_per_m3": null}, "ground_state": {"method": "r²SCAN+U", "program": "dft", "energy_above_hull_meV_per_atom": 91, "magnetic_order": "ferrimagnetic"}, "notes_on_the_results": {"notes": ["None of the figures below is given as a value, since it is an oxide or a halide that comes out as a metal, which is often false and then spoils the anisotropy.", "Spin–orbit coupling is added to the collinear state by second variation. In r²SCAN the spin moments within atomic spheres are Ni 1.70, Pt 0.48, O1 0.24, O2 0.17 μB. This calculation leaves out the U, so its moments and gap differ from the ground state's. The net spin moment gives μ₀M = 0.36 T. The magnetic atoms are taken to be those of Ni.", "The easiest direction comes out as b. Spins along [0.52 0 1] cost 10.01 meV per magnetic atom more, and along [−0.91 0 1], the hardest, 46.76. The barrier between the first two is K = 14.02 MJ/m³, to within about 1.20 from the k-points and their smearing.", "Orbital moments within atomic spheres, in second variation, with the spins along b and then along [0.52 0 1], and positive where parallel to the atom's spin: Ni 0.095 and 0.106; Pt 0.145 and 0.125; O1 0.005 and 0.036; O2 0.020 and 0.010 μB.", "The remaining notes are on the crystal's structure and ground state.", "Another structure of this formula, one from Alexandria in space group P2_1/c, lies 32 meV per atom below the crystal.", "The crystal comes out as a metal with its U, which suits insulators: a U favours moments, and an order of charges or orbitals that would open a gap can be missed.", "Spin–orbit coupling takes the ground state's density of states at the Fermi level from 0.44 to 0.31 per eV per atom."]}, "run_times": {"this_property": ["r²SCAN single point with force-theorem magnetic anisotropy, stopped by an error, 4 runs (10 atoms, 7×7×7 k-mesh, spin-polarised): from 26 s to 2.8 min (14×14×14 k-mesh for the non-self-consistent bands) on 16 vCPUs (AMD EPYC), summing to 6.8 min.", "r²SCAN single point with force-theorem magnetic anisotropy, 2 runs (10 atoms, 7×7×7 k-mesh, spin-polarised): 56 s and 2.2 min (14×14×14 k-mesh for the non-self-consistent bands) on 16 vCPUs (AMD EPYC).", "pymatgen, Ewald sums of magnetic dipoles: 1 s on 4 vCPUs (AMD EPYC).", "Together these used 2.6 vCPU-hours."]}}